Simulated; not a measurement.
{"formula": "NaFeInF6", "space_group": "P4_2nm", "property": "magnetic ground state among collinear orders", "method": {"name": "r²SCAN+U (U = 2.5 eV on Fe)", "program": "dft", "known_error": "On oxides and halides with a U in our tests, it told rightly whether a magnet has a net moment or is an antiferromagnet in 158 of 184, missed measured ordered moments by 0.3 μB on average, and gave an order to 10 of 11 that really have none. Its competing phases and elements may have used any of our builds. Put on one zero, their energies agreed within 0.13 meV per atom in nine of ten, but about one magnetic run in fifty ended in another state."}, "notes": ["The moments are spins alone, and a site's is that within a sphere whose radius is about 0.4 of its atom's shortest bond.", "A label such as F3 counts that element's sites, in the structure's order.", "In our tests on five chlorides and bromides, the gap in r²SCAN with a U was up to 1.5 eV too narrow. We have tested no fluoride, whose gap may be several eV too narrow."], "caution": "Some of these results are doubtful; see the notes after them.", "values": {"magnetic_order": "antiferromagnetic", "kind_of_order_is_decided_in_this_method": false, "net_moment_μB_per_formula_unit": 0.0, "site_moments_μB": {"Fe": [3.49, -3.49], "F3": [0.03, -0.03]}, "list_of_orders": [{"order": "the ground state's order (spins opposed in half of the Fe–Fe pairs at 4.91 Å and half at 6.09 Å)", "energy_meV_per_magnetic_atom": -0.3}, {"order": "spins opposed in all of the Fe–Fe pairs at 4.91 Å and half at 6.09 Å", "energy_meV_per_magnetic_atom": -0.2}, {"order": "parallel spins", "energy_meV_per_magnetic_atom": 0}, {"order": "spins opposed in none of the Fe–Fe pairs at 4.91 Å and half at 6.09 Å", "energy_meV_per_magnetic_atom": 0.2}]}, "structure": {"cell": {"a": 4.914, "c": 9.995}, "sites": [["Na", "2a", 0, 0, 0], ["Fe", "2a", 0, 0, 0.3334], ["In", "2a", 0, 0, 0.6665], ["F", "4c", 0.1845, 0.1845, 0.5012], ["F", "4c", 0.2027, 0.2027, 0.1758], ["F", "4c", 0.2075, 0.2075, 0.8201]], "relaxed_in": "r²SCAN+U (U = 2.5 eV on Fe)", "starting_structure": "a guess, made by putting other elements into another crystal's structure, and relaxing or resizing it with learned potentials"}, "ground_state": {"method": "r²SCAN+U", "program": "dft", "energy_above_hull_meV_per_atom": 1}, "notes_on_the_results": {"notes": ["By their coarse meshes of k-points, the list's energies can be several meV off.", "The lowest orders that were compared lie within 1 meV per magnetic atom of each other, so in this method the crystal would order only below about 10 K, if at all, unless other pairs of spins couple more strongly.", "The magnetic order is undecided, since the lowest states are too close to rank with confidence. One of them has a net moment of 4.0 μB per formula unit, and the values are for another. Spins are opposed in half of the Fe–Fe pairs at 4.91 Å and in half at 6.09 Å. The spins form (100) layers 2.5 Å apart, two up and two down.", "This is the lowest state found from eight collinear starts. The list's distances and energies, per Fe, are from rougher runs with fewer k-points, on the structure relaxed from parallel spins. With the full k-points, and relaxed only where that promised a gain, this state lies 0.3 meV per Fe below parallel spins. Relaxing this order promised next to no gain, so its structure is the one to which the parallel start relaxed. The gap depends on the order: in r²SCAN+U and on the same k-points, another state, with a net moment of 4.0 μB per formula unit, has a gap that is 0.12 eV narrower. The list leaves out further states, from +0.3 up.", "The electrons with a U may settle in several states, and this is the lowest that a search found in this cell."]}}